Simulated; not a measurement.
{"formula": "Sc5Co4Pt", "space_group": "P4/mmm", "property": "magnetocrystalline anisotropy and orbital moments", "method": {"name": "r²SCAN with spin–orbit coupling, in the projected form, by second variation, summed by tetrahedra", "program": "dft", "known_error": "On 20 ferromagnetic metals in our tests, given their measured structures and orders, it had the measured easy direction for 16 and the anisotropy constant within a factor of two for 10, but another order can reverse its sign. r²SCAN has no unique form for spins that can tilt. On 60 random magnets with small cells, in the DFT code but with smearing, older PAW data and coarser k-meshes, the spin–orbit part in its multicollinear form, which we trust less, differed from the projected form's by a median of 21%, and had the other sign for 6. In the projected form, second variation came within 10% of self-consistent runs for 56 of the 58 of those that had both."}, "notes": ["With so heavy an element, second variation can be a third off a self-consistent result.", "The anisotropy is for 0 K, and includes the dipolar energy. We haven't tested the orbital moments against measurements.", "An element's sites are numbered as they come in the structure.", "The remaining notes are on the crystal's structure and ground state.", "r²SCAN puts the magnetic metals Cr, Fe and Co too low in energy beside many of their compounds, so one that has been made can seem unstable, most of all where that element is among its competing phases.", "r²SCAN can give a metal moments that are too large, or that the real one lacks, and can choose the wrong order."], "caution": "Some of these results are doubtful; see the notes after them.", "values": {"anisotropy_constant_MJ_per_m3": -0.11, "anisotropy_energy_meV_per_magnetic_atom": -0.027, "easy_plane_at_right_angles_to": "c", "direction_is_clear_of_the_k_point_error": false, "spin_magnetisation_T": 0.09, "orbital_moments_μB": {"spins along c": {"Sc1": -0.01, "Sc2": -0.009, "Sc3": -0.005, "Co1": 0.041, "Co2": 0.042, "Pt": -0.001}, "spins along [110]": {"Sc1": -0.009, "Sc2": -0.009, "Sc3": -0.008, "Co1": 0.042, "Co2": 0.043, "Pt": 0.019}}}, "structure": {"cell": {"a": 3.178, "c": 15.821}, "sites": [["Sc", "1a", 0, 0, 0], ["Sc", "2g", 0, 0, 0.1966], ["Sc", "2g", 0, 0, 0.3929], ["Co", "2h", 0.5, 0.5, 0.0993], ["Co", "2h", 0.5, 0.5, 0.2987], ["Pt", "1d", 0.5, 0.5, 0.5]], "relaxed_in": "r²SCAN", "starting_structure": "a calculated one from the Alexandria database"}, "ground_state": {"method": "r²SCAN", "program": "dft", "energy_above_hull_meV_per_atom": 19, "magnetic_order": "ferromagnetic"}, "notes_on_the_results": {"notes": ["Spin–orbit coupling is added to the collinear state by second variation. In r²SCAN the spin moments within atomic spheres are Sc1 −0.42, Sc2 −0.38, Sc3 −0.23, Co1 1.20, Co2 1.26 μB. The magnetic atoms are taken to be those of Co1 and Co2.", "The spins come out lying in the plane at right angles to c. Along c they cost 0.0275 meV per magnetic atom more, so K = −0.110 MJ/m³, to within about 0.064 from the k-points and how they are summed. K is too near its error, so which direction is easier isn't settled.", "In meV per magnetic atom, the energy along [110] less that along c is made of −0.0217 from spin–orbit coupling in second variation with smearing, −0.0055 from removing the smearing and −0.0003 from the dipolar fields between the atoms (without a sample's shape). Half the change in each element's spin–orbit energy is Sc +0.0030, Co −0.0125, Pt −0.0015. That splits what two elements cause together equally between them, and would add up to the first part if second order were exact. Here the shares add up to −0.0110, which is far from it, so they are at best a rough guide to which element causes the anisotropy.", "Orbital moments are means over a site's atoms, projected on orthogonalised (Löwdin) atomic orbitals, in second variation, and positive where parallel to the atom's spin.", "The anisotropy field 2|K|/M would be 3.15 T, but no field, magnetic hardness or energy product is given as a value, since K's sign isn't settled.", "The dipolar part is summed over the spin density of the run without spin–orbit coupling. It leaves out each atom's field on itself, taking an atom to be all the points that lie nearest to it. With touching spheres as the atoms, it would be −0.0001 meV per magnetic atom, in place of −0.0003.", "In its projected form, r²SCAN sees the spin density only along the direction that is being tested, so a tilt of the spins away from that direction has no exchange field.", "By the DFT code's own check, second variation's spin–orbit part may be off even in sign, through terms of higher order in the coupling or too coarse a k-mesh.", "The finest k-mesh has 2,304 points. The directions' energies are summed on it by tetrahedra, which have no smearing but converge more slowly with the k-mesh. The density, the spin and orbital moments and the elements' shares have a Gaussian smearing of 0.1 eV. The PAW data and the cutoff, of 627 eV, are the defaults of the DFT code."]}, "run_times": {"this_property": ["r²SCAN single point (10 atoms, 288 k-points, spin-polarised): 50 s on 4 vCPUs (Intel Xeon).", "NumPy and SciPy, dipolar sum over the spin density: 10 s on 4 vCPUs (Intel Xeon).", "r²SCAN single point with force-theorem magnetic anisotropy, continued from the converged state (10 atoms, 288 k-points, 2,304-point k-mesh for the non-self-consistent bands, spin-polarised): 6.1 min on 4 vCPUs (Intel Xeon).", "Together these used 28 vCPU-minutes."]}}